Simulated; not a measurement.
{"case": "S in place of Ge or Si at the interface of Ge on Si₀.₂₅Ge₀.₇₅(001)", "method": "The results below are calculated by density functional theory, and not measured. Each follows the name of its functional. The learned potential PET-MAD relaxed 233 starting structures. From its lowest, forms found in other regions and displacements of the best, r²SCAN in our DFT code (PAW, 500 eV, Gaussian smearing of 0.1 eV) relaxed 40 to 0.02 eV/Å on a shifted 3×3 k-mesh, and gave the listed sites' values on 7×7. The cell keeps the clean superlattice's size. HSE06, also in our DFT code, ran on the whole cell at r²SCAN's structures. Its value is its difference from r²SCAN on 2×2, added to r²SCAN's. Taking that on 2×2 with another shift instead moves the energies and shifts that are given by up to 0.04 eV. Band edges are the bulk crystal's in the same functional, placed in the cell by the potential at its atoms. For the lower density, only each region's lowest site, and any undistorted rival of a distorted one, were relaxed again by r²SCAN in a wider cell, with spin where they had it and values on 4×4. The meshes leave a change of under about 0.03 eV between the densities unresolved. A site has spin only where a moment is given. Nothing has spin–orbit coupling.", "check_against_measurements": "Eight partition energies, of B, P and As between Si or Ge and SiGe and of Be and Zn at junctions on GaAs and InP, were compared with values worked out from measured concentrations, after scaling to the measured alloy where that differed. r²SCAN had the preferred side right in all eight and missed them by 0.05 eV (root mean square), and HSE06 by 0.07 eV, against 0.12 eV for guessing no preference. Arsenic was tested only against Ge, and the values on Si are means over two ordered alloys, of which that with 25% Ge gave P no preference. No measurement tested the segregation energies to the interface itself, the shifts, the offsets, any interstitial, any other dopant or host, or any other sort of junction.", "numerical_checks": "In 13 cases at such junctions, r²SCAN single points in VASP came within 0.02 eV of our DFT code's for one segregation energy each and any shift, and a finer k-mesh moved those by up to 0.02 eV. A longer search found no lower site for that energy. In eight more, with Li, Na, Cu, Br, Tl, Pb, Sc and Cd, r²SCAN in VASP came within 0.03 eV.", "limits": "This is one ordered interface at 0 K, with one dopant atom in each cell. It has no steps, dislocations, vacancies, clusters or second phases, which can dominate a real sample, and nothing tests whether so much of the dopant would dissolve.", "interface": "Calculated figures here are r²SCAN's, unless another method is named. The cell is a coherent (001) superlattice of 28 Å of Si₀.₂₅Ge₀.₇₅ and 29 Å of Ge, in the diamond structure, at r²SCAN's lattice constant of Si₀.₂₅Ge₀.₇₅ (a = 5.610 Å). The Ge is compressed by 1.2% in the plane. The Si₀.₂₅Ge₀.₇₅ is an ordered stand-in for the random alloy, in which every atom has one Si and three Ge neighbours. Its planes come in pairs, alternately of pure Ge and half Si, and it ends at both faces in one plane of pure Ge. The atoms and the period were relaxed in r²SCAN from the ideal lattice's sites. No intermixed or stepped interface was tried, and there are no dislocations.", "definitions": "The segregation energy is that of the cell with S on the lowest site found at the interface, less that with it on the lowest found in one side's interior, both in place of Ge or Si. It is negative where the dopant prefers the interface, which reaches from about 3.7 Å under the boundary to 2.9 Å over it. The boundary is the height at which Si₀.₂₅Ge₀.₇₅, below, meets Ge. The energies in sites count from that lowest site at the interface. Every cell is neutral and has one dopant, so in an interior too the dopants form a sheet. Its carriers can pass to the other side, 1 to 2 nm away, so that reference isn't a bulk crystal's at a set Fermi level. The shift is the rise that the dopant gives to the bands of Ge against those of Si₀.₂₅Ge₀.₇₅, from the electrostatic potential at each side's deep atoms, followed along its slope to the boundary. Only one of the cell's two interfaces is doped. An offset is the edge of Ge less that of Si₀.₂₅Ge₀.₇₅. S was also tried as an interstitial, with DFT only where the potential put that near the lowest. Sites that replace different atoms are compared at the chemical potentials that the crystals SiGe₃ and Ge set.", "warnings": ["The alloy is one ordered arrangement. In r²SCAN two such alloys on Si departed from a steady trend with Ge by about 0.1 eV in the conduction offset and 0.06 eV in donors' energies, so smaller values needn't have a random alloy's sign.", "Some of these results are doubtful; see the notes after them."], "dopant_density_in_1e14_per_cm2": 1.59, "segregation_energy_eV": {"from the interior of Si₀.₂₅Ge₀.₇₅": {"r2SCAN": -0.01, "HSE06": -0.02}, "from the interior of Ge": {"r2SCAN": -0.18, "HSE06": -0.17}}, "band_offset_shift_eV": {"r2SCAN": null, "HSE06": null}, "lowest_site_at_the_interface": {"relaxed_in": "r2SCAN", "place": "the second atomic layer of Si₀.₂₅Ge₀.₇₅", "sort": "in place of Ge", "height_over_the_boundary_A": -2.2, "neighbours": "1 Si at 2.24 Å and 3 Ge at 2.61 to 2.63 Å", "replaces_atom": 75}, "partition_energy_eV": {"inside Ge less inside Si₀.₂₅Ge₀.₇₅": {"r2SCAN": 0.17, "HSE06": 0.16}}, "band_offsets_eV": {"r2SCAN": {"clean": {"valence": 0.2, "conduction": 0.07}}, "HSE06": {"clean": {"valence": 0.21, "conduction": 0.06}}}, "at_a_lower_density_in_r2SCAN": {"dopant_density_in_1e14_per_cm2": 0.79, "segregation_energy_eV": {"from the interior of Si₀.₂₅Ge₀.₇₅": -0.01, "from the interior of Ge": -0.06}, "band_offset_shift_eV": null, "neighbours_at_the_interface": "1 Si at 2.34 Å and 3 Ge at 2.56 to 2.63 Å"}, "over_all_sorts_of_site_in_r2SCAN": {"lowest_sort": {"at the interface": "as an interstitial", "inside Si₀.₂₅Ge₀.₇₅": "as an interstitial", "inside Ge": "in place of Ge"}, "segregation_energy_eV": {"from the interior of Si₀.₂₅Ge₀.₇₅": 0.02, "from the interior of Ge": -0.23}, "band_offset_shift_eV": -0.21}, "sites": [{"relaxed_in": "r2SCAN", "place": "the interior of Si₀.₂₅Ge₀.₇₅", "sort": "as an interstitial", "height_over_the_boundary_A": -14.9, "neighbours": "2 Si at 2.09 Å", "largest_move_of_another_atom_A": 0.6, "counts_as_the_interface": false, "energy_eV": {"r2SCAN": -0.06}}, {"relaxed_in": "r2SCAN", "place": "the interior of Si₀.₂₅Ge₀.₇₅", "sort": "in place of Ge", "height_over_the_boundary_A": -14.7, "neighbours": "1 Si at 2.25 Å and 3 Ge at 2.59 to 2.62 Å", "replaces_atom": 39, "counts_as_the_interface": false, "energy_eV": {"r2SCAN": 0.01, "HSE06": 0.02}}, {"relaxed_in": "r2SCAN", "place": "the interior of Si₀.₂₅Ge₀.₇₅", "sort": "as an interstitial", "height_over_the_boundary_A": -14.0, "neighbours": "2 Si at 2.09 to 2.10 Å", "counts_as_the_interface": false, "energy_eV": {"r2SCAN": -0.05}}, {"relaxed_in": "r2SCAN", "place": "the interior of Si₀.₂₅Ge₀.₇₅", "sort": "in place of Ge", "height_over_the_boundary_A": -12.0, "neighbours": "1 Si at 2.25 Å and 3 Ge at 2.55 to 2.72 Å", "replaces_atom": 45, "counts_as_the_interface": false, "energy_eV": {"r2SCAN": 0.08}}, {"relaxed_in": "r2SCAN", "place": "the sixth atomic layer of Si₀.₂₅Ge₀.₇₅", "sort": "in place of Ge", "height_over_the_boundary_A": -7.8, "neighbours": "1 Si at 2.25 Å and 3 Ge at 2.60 to 2.62 Å", "replaces_atom": 59, "counts_as_the_interface": false, "energy_eV": {"r2SCAN": 0.01}}, {"relaxed_in": "r2SCAN", "place": "the interface", "sort": "as an interstitial", "height_over_the_boundary_A": -3.7, "neighbours": "2 Si at 2.09 Å", "largest_move_of_another_atom_A": 0.6, "counts_as_the_interface": true, "energy_eV": {"r2SCAN": -0.05, "HSE06": -0.2}, "band_offset_shift_eV": {"r2SCAN": -0.21, "HSE06": -0.22}}, {"relaxed_in": "r2SCAN", "place": "the third atomic layer of Si₀.₂₅Ge₀.₇₅", "sort": "in place of Ge", "height_over_the_boundary_A": -3.4, "neighbours": "1 Si at 2.26 Å and 3 Ge at 2.58 to 2.64 Å", "replaces_atom": 71, "counts_as_the_interface": true, "energy_eV": {"r2SCAN": 0.02, "HSE06": 0.02}, "band_offset_shift_eV": {"r2SCAN": null, "HSE06": null}}, {"relaxed_in": "r2SCAN", "place": "the second atomic layer of Si₀.₂₅Ge₀.₇₅", "sort": "in place of Si", "height_over_the_boundary_A": -2.3, "neighbours": "1 Si at 2.23 Å and 3 Ge at 2.56 to 2.67 Å", "replaces_atom": 73, "counts_as_the_interface": true, "energy_eV": {"r2SCAN": 0.11}, "band_offset_shift_eV": {"r2SCAN": null}}, {"relaxed_in": "r2SCAN", "place": "the second atomic layer of Si₀.₂₅Ge₀.₇₅", "sort": "in place of Ge", "height_over_the_boundary_A": -2.2, "neighbours": "1 Si at 2.24 Å and 3 Ge at 2.61 to 2.63 Å", "replaces_atom": 75, "counts_as_the_interface": true, "energy_eV": {"r2SCAN": 0.0, "HSE06": 0.0}, "band_offset_shift_eV": {"r2SCAN": null, "HSE06": null}}, {"relaxed_in": "r2SCAN", "place": "the interface", "sort": "as an interstitial", "height_over_the_boundary_A": -2.0, "neighbours": "2 Si at 2.09 Å", "largest_move_of_another_atom_A": 0.6, "counts_as_the_interface": true, "energy_eV": {"r2SCAN": 0.0}, "band_offset_shift_eV": {"r2SCAN": 0.16}}, {"relaxed_in": "r2SCAN", "place": "the first atomic layer of Si₀.₂₅Ge₀.₇₅", "sort": "in place of Ge", "height_over_the_boundary_A": -0.8, "neighbours": "1 Si at 2.24 Å and 3 Ge at 2.58 to 2.68 Å", "replaces_atom": 77, "counts_as_the_interface": true, "energy_eV": {"r2SCAN": 0.1}, "band_offset_shift_eV": {"r2SCAN": null}}, {"relaxed_in": "r2SCAN", "place": "the interior of Ge", "sort": "in place of Ge", "height_over_the_boundary_A": 13.6, "neighbours": "4 Ge at 2.53 to 2.54 Å", "replaces_atom": 117, "counts_as_the_interface": false, "energy_eV": {"r2SCAN": 0.18, "HSE06": 0.17}}, {"relaxed_in": "r2SCAN", "place": "the interior of Ge", "sort": "in place of Ge", "height_over_the_boundary_A": 14.2, "neighbours": "3 Ge at 2.38 to 2.44 Å", "replaces_atom": 117, "moved_off_that_site_A": 1.0, "counts_as_the_interface": false, "energy_eV": {"r2SCAN": 0.22}}], "change_in_an_electrons_potential_energy": {"about": "In r²SCAN, with the dopant on that lowest site: the median over the other atoms in slices of 4 Å, against the deep atoms of Si₀.₂₅Ge₀.₇₅.", "height_over_the_boundary_A": [-26, -22, -18, -14, -11, -6, -2, 2, 6, 10, 14, 18, 22, 26], "eV": [0.01, 0.01, 0.01, 0.0, -0.01, -0.04, -0.06, -0.07, -0.02, -0.01, 0.0, 0.0, 0.0, 0.0]}, "why_null": ["For r²SCAN's shift, HSE06's shift, the lower density's shift and a shift in sites: the doped cell has a partly filled band or bent bands, so that the shift depends on where it's read."], "structures": {"about": "Cartesian positions in Å, both relaxed in r²SCAN. The doped one has the lowest site at the interface, and began from PET-MAD's relaxed structure. Atoms count from 1.", "cell": [[7.9337, 0.0, 0.0], [0.0, 7.9337, 0.0], [0.0, 0.0, 56.6369]], "boundary_z": 28.04, "clean": ["Ge 3.970 2.015 0.713", "Ge 0.004 5.982 0.713", "Ge 3.971 5.920 0.713", "Ge 0.004 1.953 0.713", "Si 0.030 0.001 2.122", "Si 3.997 3.967 2.122", "Ge 3.938 0.001 2.108", "Ge -0.028 3.967 2.108", "Si 1.968 0.000 3.495", "Si 5.935 3.967 3.495", "Ge 5.970 0.001 3.479", "Ge 2.004 3.967 3.479", "Ge 1.986 1.965 4.889", "Ge 5.952 5.932 4.889", "Ge 1.985 5.969 4.889", "Ge 5.952 2.003 4.889", "Ge 3.969 2.007 6.322", "Ge 0.002 5.974 6.322", "Ge 3.969 5.927 6.322", "Ge 0.002 1.960 6.322", "Si 0.023 0.000 7.724", "Si 3.990 3.967 7.724", "Ge 3.944 0.000 7.723", "Ge -0.023 3.967 7.723", "Si 1.964 0.000 9.097", "Si 5.931 3.967 9.097", "Ge 5.973 0.000 9.094", "Ge 2.006 3.967 9.094", "Ge 1.984 1.962 10.497", "Ge 5.951 5.929 10.497", "Ge 1.984 5.972 10.497", "Ge 5.950 2.005 10.497", "Ge 3.967 2.005 11.931", "Ge 0.001 5.972 11.931", "Ge 3.967 5.928 11.930", "Ge 0.000 1.961 11.930", "Si 0.020 0.000 13.332", "Si 3.988 3.967 13.331", "Ge 3.945 0.000 13.333", "Ge -0.022 3.967 13.333", "Si 1.962 0.000 14.704", "Si 5.929 3.967 14.705", "Ge 5.972 -0.001 14.704", "Ge 2.006 3.966 14.704", "Ge 1.983 1.961 16.106", "Ge 5.949 5.928 16.106", "Ge 1.982 5.972 16.105", "Ge 5.949 2.005 16.106", "Ge 3.966 2.004 17.539", "Ge -0.001 5.971 17.539", "Ge 3.966 5.928 17.539", "Ge -0.001 1.961 17.539", "Si 0.019 0.000 18.939", "Si 3.986 3.966 18.939", "Ge 3.944 -0.001 18.942", "Ge -0.023 3.966 18.942", "Si 1.960 -0.001 20.312", "Si 5.927 3.966 20.312", "Ge 5.972 -0.001 20.313", "Ge 2.005 3.966 20.313", "Ge 1.981 1.960 21.714", "Ge 5.948 5.926 21.714", "Ge 1.981 5.973 21.714", "Ge 5.948 2.006 21.714", "Ge 3.964 2.002 23.147", "Ge -0.003 5.969 23.147", "Ge 3.964 5.931 23.147", "Ge -0.003 1.964 23.147", "Si 0.015 0.000 24.541", "Si 3.982 3.966 24.541", "Ge 3.946 -0.001 24.557", "Ge -0.021 3.966 24.557", "Si 1.952 -0.001 25.914", "Si 5.919 3.966 25.914", "Ge 5.978 -0.001 25.928", "Ge 2.011 3.966 25.929", "Ge 1.978 1.952 27.324", "Ge 5.945 5.919 27.324", "Ge 1.978 5.980 27.323", "Ge 5.945 2.013 27.323", "Ge 3.962 1.975 28.755", "Ge -0.005 5.942 28.755", "Ge 3.962 5.959 28.755", "Ge -0.005 1.992 28.755", "Ge -0.013 0.000 30.176", "Ge 3.954 3.967 30.176", "Ge 3.972 0.000 30.192", "Ge 0.005 3.967 30.192", "Ge 1.976 0.000 31.605", "Ge 5.943 3.967 31.606", "Ge 5.951 0.000 31.622", "Ge 1.984 3.967 31.621", "Ge 1.980 1.980 33.043", "Ge 5.947 5.946 33.044", "Ge 1.980 5.954 33.043", "Ge 5.947 1.987 33.043", "Ge 3.964 1.982 34.473", "Ge -0.003 5.949 34.473", "Ge 3.964 5.952 34.473", "Ge -0.003 1.985 34.473", "Ge -0.004 0.001 35.902", "Ge 3.963 3.967 35.901", "Ge 3.966 0.000 35.904", "Ge -0.001 3.967 35.904", "Ge 1.981 0.000 37.332", "Ge 5.948 3.967 37.331", "Ge 5.949 0.000 37.334", "Ge 1.982 3.967 37.334", "Ge 1.982 1.983 38.762", "Ge 5.948 5.950 38.762", "Ge 1.981 5.951 38.762", "Ge 5.948 1.984 38.762", "Ge 3.965 1.984 40.192", "Ge -0.002 5.950 40.192", "Ge 3.965 5.951 40.192", "Ge -0.002 1.984 40.192", "Ge -0.001 0.000 41.621", "Ge 3.966 3.967 41.622", "Ge 3.966 0.000 41.622", "Ge -0.001 3.967 41.622", "Ge 1.983 0.001 43.051", "Ge 5.950 3.967 43.052", "Ge 5.950 0.001 43.051", "Ge 1.983 3.968 43.051", "Ge 1.983 1.985 44.481", "Ge 5.950 5.951 44.481", "Ge 1.983 5.951 44.481", "Ge 5.950 1.984 44.481", "Ge 3.966 1.984 45.911", "Ge 0.000 5.951 45.911", "Ge 3.966 5.950 45.911", "Ge 0.000 1.983 45.911", "Ge 0.001 0.000 47.342", "Ge 3.968 3.967 47.342", "Ge 3.966 0.001 47.340", "Ge 0.000 3.967 47.340", "Ge 1.985 0.001 48.772", "Ge 5.952 3.968 48.772", "Ge 5.949 0.001 48.769", "Ge 1.983 3.968 48.769", "Ge 1.984 1.986 50.200", "Ge 5.951 5.953 50.200", "Ge 1.985 5.950 50.200", "Ge 5.951 1.983 50.200", "Ge 3.968 1.988 51.630", "Ge 0.001 5.955 51.630", "Ge 3.968 5.947 51.630", "Ge 0.001 1.980 51.630", "Ge 0.006 0.001 53.068", "Ge 3.972 3.967 53.068", "Ge 3.965 0.000 53.051", "Ge -0.002 3.968 53.052", "Ge 1.995 0.001 54.497", "Ge 5.961 3.967 54.498", "Ge 5.944 0.001 54.481", "Ge 1.976 3.968 54.481", "Ge 1.987 1.993 55.918", "Ge 5.954 5.960 55.918", "Ge 1.987 5.942 55.918", "Ge 5.954 1.975 55.918"], "doped": ["Ge 3.976 2.011 0.701", "Ge 0.010 5.978 0.701", "Ge 3.976 5.917 0.701", "Ge 0.010 1.950 0.701", "Si 0.036 -0.003 2.110", "Si 4.003 3.964 2.110", "Ge 3.944 -0.003 2.096", "Ge -0.023 3.964 2.096", "Si 1.973 -0.003 3.483", "Si 5.940 3.964 3.483", "Ge 5.976 -0.003 3.467", "Ge 2.009 3.964 3.467", "Ge 1.990 1.962 4.877", "Ge 5.957 5.929 4.876", "Ge 1.990 5.966 4.877", "Ge 5.957 1.999 4.876", "Ge 3.973 2.004 6.310", "Ge 0.006 5.971 6.309", "Ge 3.973 5.924 6.310", "Ge 0.006 1.957 6.309", "Si 0.027 -0.003 7.711", "Si 3.994 3.964 7.712", "Ge 3.949 -0.003 7.710", "Ge -0.019 3.964 7.710", "Si 1.968 -0.003 9.084", "Si 5.935 3.964 9.085", "Ge 5.977 -0.003 9.081", "Ge 2.009 3.964 9.080", "Ge 1.987 1.959 10.483", "Ge 5.955 5.926 10.485", "Ge 1.987 5.969 10.483", "Ge 5.955 2.002 10.485", "Ge 3.970 2.003 11.917", "Ge 0.005 5.970 11.917", "Ge 3.970 5.925 11.917", "Ge 0.005 1.958 11.917", "Si 0.025 -0.003 13.319", "Si 3.991 3.964 13.317", "Ge 3.946 -0.003 13.318", "Ge -0.018 3.964 13.319", "Si 1.966 -0.003 14.694", "Si 5.933 3.964 14.689", "Ge 5.974 -0.003 14.687", "Ge 2.009 3.964 14.690", "Ge 1.987 1.960 16.094", "Ge 5.952 5.925 16.089", "Ge 1.987 5.968 16.094", "Ge 5.952 2.002 16.089", "Ge 3.971 2.005 17.527", "Ge 0.000 5.968 17.523", "Ge 3.971 5.922 17.527", "Ge 0.000 1.960 17.523", "Si 0.023 -0.003 18.921", "Si 3.989 3.964 18.933", "Ge 3.949 -0.003 18.924", "Ge -0.024 3.964 18.928", "Si 1.966 -0.003 20.292", "Si 5.932 3.964 20.305", "Ge 5.977 -0.003 20.294", "Ge 2.003 3.964 20.301", "Ge 1.986 1.946 21.700", "Ge 5.953 5.931 21.701", "Ge 1.986 5.981 21.700", "Ge 5.953 1.997 21.701", "Ge 3.970 1.990 23.131", "Ge 0.003 5.980 23.134", "Ge 3.970 5.938 23.131", "Ge 0.003 1.948 23.134", "Si 0.062 -0.003 24.538", "Si 3.968 3.964 24.499", "Ge 3.908 -0.003 24.543", "Ge 0.000 3.964 24.512", "Si 1.951 -0.003 25.917", "Si 5.922 3.964 25.821", "S 6.181 -0.004 25.857", "Ge 2.016 3.964 25.901", "Ge 1.988 1.958 27.300", "Ge 5.974 5.777 27.314", "Ge 1.988 5.970 27.299", "Ge 5.974 2.150 27.314", "Ge 3.980 1.981 28.712", "Ge 0.015 5.919 28.734", "Ge 3.980 5.947 28.711", "Ge 0.015 2.009 28.734", "Ge -0.013 -0.003 30.133", "Ge 3.962 3.964 30.153", "Ge 3.994 -0.003 30.145", "Ge 0.033 3.964 30.194", "Ge 1.988 -0.003 31.558", "Ge 5.954 3.964 31.577", "Ge 5.961 -0.003 31.592", "Ge 2.006 3.964 31.635", "Ge 1.993 1.962 33.024", "Ge 5.957 5.944 33.016", "Ge 1.993 5.966 33.024", "Ge 5.957 1.984 33.016", "Ge 3.977 1.971 34.452", "Ge 0.006 5.953 34.449", "Ge 3.977 5.957 34.452", "Ge 0.006 1.975 34.449", "Ge 0.000 -0.003 35.886", "Ge 3.972 3.964 35.873", "Ge 3.982 -0.003 35.892", "Ge 0.011 3.964 35.874", "Ge 1.990 -0.003 37.310", "Ge 5.958 3.964 37.304", "Ge 5.960 -0.003 37.326", "Ge 1.992 3.964 37.309", "Ge 1.991 1.981 38.741", "Ge 5.959 5.942 38.744", "Ge 1.991 5.947 38.741", "Ge 5.959 1.986 38.744", "Ge 3.974 1.983 40.173", "Ge 0.009 5.945 40.173", "Ge 3.974 5.946 40.173", "Ge 0.009 1.983 40.173", "Ge 0.008 -0.003 41.602", "Ge 3.974 3.964 41.606", "Ge 3.975 -0.003 41.601", "Ge 0.010 3.964 41.606", "Ge 1.992 -0.003 43.032", "Ge 5.959 3.964 43.034", "Ge 5.959 -0.003 43.032", "Ge 1.992 3.964 43.037", "Ge 1.992 1.980 44.465", "Ge 5.959 5.948 44.464", "Ge 1.992 5.949 44.465", "Ge 5.959 1.980 44.464", "Ge 3.976 1.981 45.895", "Ge 0.008 5.949 45.895", "Ge 3.976 5.948 45.895", "Ge 0.008 1.980 45.895", "Ge 0.009 -0.003 47.327", "Ge 3.976 3.964 47.326", "Ge 3.975 -0.003 47.324", "Ge 0.008 3.964 47.323", "Ge 1.994 -0.003 48.757", "Ge 5.961 3.964 48.757", "Ge 5.958 -0.003 48.755", "Ge 1.991 3.964 48.754", "Ge 1.992 1.982 50.186", "Ge 5.959 5.949 50.186", "Ge 1.992 5.946 50.186", "Ge 5.959 1.979 50.186", "Ge 3.976 1.985 51.616", "Ge 0.009 5.952 51.616", "Ge 3.976 5.943 51.616", "Ge 0.009 1.977 51.616", "Ge 0.013 -0.003 53.055", "Ge 3.980 3.964 53.055", "Ge 3.972 -0.003 53.038", "Ge 0.005 3.964 53.038", "Ge 2.002 -0.003 54.485", "Ge 5.968 3.964 54.485", "Ge 5.950 -0.003 54.468", "Ge 1.983 3.964 54.469", "Ge 1.993 1.990 55.906", "Ge 5.960 5.957 55.906", "Ge 1.993 5.939 55.906", "Ge 5.960 1.972 55.906"]}, "notes_on_the_results": {"warnings": ["A form of the main sites' sort that r²SCAN puts up to 0.3 eV lower was set aside, in which an atom beside S bonds to one beside its copy in the next cell. Where such forms were tried in a wider cell of bulk-like Si, they didn't survive."]}, "run_times": ["r²SCAN relaxation in our DFT code, 45 runs (160 to 161 atoms): 164 to 1,249 s each on 16 vCPUs (AMD EPYC).", "search of the dopant's sites with the learned potential PET-MAD (160 atoms): 322 s on 16 vCPUs (Intel Xeon).", "r²SCAN single point in our DFT code, 14 runs (2 to 161 atoms): 6 to 179 s each on 16 vCPUs (AMD EPYC, Intel Xeon).", "r²SCAN single point in our DFT code, 23 runs (160 to 161 atoms): 201 to 407 s each on 32 vCPUs (AMD EPYC).", "r²SCAN relaxation in our DFT code, 11 runs (160 to 320 atoms): 189 to 1,729 s each on 32 vCPUs (AMD EPYC).", "r²SCAN single point in our DFT code, 11 runs (160 to 320 atoms): 242 to 981 s each on 60 vCPUs (AMD EPYC, Intel Xeon).", "HSE06 single point in our DFT code, 12 runs (160 to 161 atoms): 146 to 220 s each on 32 vCPUs (AMD EPYC).", "HSE06 single point in our DFT code, 2 runs (2 to 8 atoms): 11 to 18 s each on 16 vCPUs (AMD EPYC).", "r²SCAN band edges of a bulk crystal in our DFT code, 4 runs (2 to 8 atoms): 4 to 10 s each on 16 vCPUs (AMD EPYC).", "HSE06 band edges of a bulk crystal in our DFT code, 2 runs (2 to 8 atoms): 7 to 23 s each on 16 vCPUs (AMD EPYC)."]}